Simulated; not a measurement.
{"formula": "Er2Fe2Si2C", "space_group": "C2/m", "property": "magnetic ground state among collinear orders", "method": {"name": "r²SCAN", "program": "our DFT code", "known_error": "On metals of V to Ni other than oxides and halides in our tests, it told rightly whether a magnet has a net moment or is an antiferromagnet in 82 of 96, made strong magnets' net moments 14% too large on average, and gave moments to 13 of 22 that have no magnetic order. Its competing phases and elements may have used one too. Put on one zero, their energies agreed within 0.13 meV per atom in nine of ten, but about one magnetic run in fifty ended in another state."}, "notes": ["The moments are spins alone, and a site's is that within a sphere whose radius is about 0.4 of its atom's shortest bond.", "Er is calculated as trivalent, with its 4f electrons held in the core, so their moment and levels are left out. Its PAW file is pslibrary's, regenerated with an added f projector that was set by agreement with VASP.", "r²SCAN can give a metal moments that are too large, or that the real one lacks, and can choose the wrong order."], "caution": "Some of these results are doubtful; see the notes after them.", "values": {"magnetic_order_without_4f_moments": "antiferromagnetic", "kind_of_order_is_decided_in_this_method": true, "net_moment_without_4f_moments_μB_per_formula_unit": 0.0, "site_moments_without_4f_moments_μB": {"Fe": [1.36, -1.36]}, "list_of_orders": [{"order": "the ground state's order (spins opposed in half of the Fe–Fe pairs at 2.85 Å, all at 3.53 Å and none at 5.01 Å)", "energy_meV_per_magnetic_atom": -9.2}, {"order": "spins opposed in all of the Fe–Fe pairs at 2.85 Å, all at 3.53 Å and none at 5.01 Å (0.7 μB on Fe)", "energy_meV_per_magnetic_atom": -9.1}, {"order": "spins opposed in all of the Fe–Fe pairs at 2.85 Å, all at 3.53 Å and all at 5.01 Å (0.7 μB on Fe)", "energy_meV_per_magnetic_atom": -5.9}, {"order": "spins opposed in none of the Fe–Fe pairs at 2.85 Å, all at 3.53 Å and none at 5.01 Å (0.4 μB on Fe)", "energy_meV_per_magnetic_atom": -4.3}, {"order": "no moments", "energy_meV_per_magnetic_atom": 0}]}, "structure": {"cell": {"a": 10.488, "b": 3.898, "c": 6.713, "beta": 129.24}, "sites": [["Er", "4i", 0.4414, 0, 0.1746], ["Fe", "4i", 0.202, 0, 0.3046], ["Si", "4i", 0.1572, 0, 0.6046], ["C", "2a", 0, 0, 0]], "relaxed_in": "r²SCAN", "starting_structure": "a calculated one from the Materials Project"}, "measured": ["The measured magnetic order of its Er atoms is antiferromagnetic, by neutron powder diffraction, on a polycrystal, at low temperature (Susilo et al., Physical Review B, 2019). The calculation holds the 4f electrons of Er in the core, and so leaves out their moments.", "A real order can be non-collinear, or repeat over a longer distance than any of the few arrangements that are calculated."], "ground_state": {"method": "r²SCAN", "program": "our DFT code", "energy_above_hull_meV_per_atom": 0}, "notes_on_the_results": {"notes": ["By their coarse meshes of k-points, the list's energies can be several meV off.", "Spins are opposed in half of the Fe–Fe pairs at 2.89 Å and in all at 3.57 Å. The spins form (110) layers 1.4 to 2.1 Å apart, two up and two down.", "This is the lowest state found from 19 collinear starts. The list's distances and energies, per Fe, are from rougher runs with fewer k-points, on the structure relaxed from parallel spins. With the two compared states relaxed and with the full k-points, this state lies 28 meV per Fe below the state without moments. The list leaves out further states, from −3.2 up.", "In its magnetic order, a distortion shifts atoms by up to 0.01 Å, which is averaged out in the structure that is given."]}}